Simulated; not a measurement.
{"reaction": "NH2I → NHI + H", "what": "Loss of H from iodoamine as a radical, in the gas", "about": "Each species is calculated as one uncharged molecule in vacuum, in its lowest form found, whatever its form in a real solid, liquid or vapour. Molecules are chosen to fill series, and some have never been made.", "series": ["Loss of H from MH2I as a radical, in the gas", "Loss of H from NH2Z as a radical, in the gas", "Loss of H from NHₙI₃₋ₙ as a radical, in the gas"], "method": {"program": "The DFT code, in Gaussian basis sets, with all electrons and scalar relativity (X2C).", "structures": "Shapes, conformers and spins were searched with the learned potential OrbMol-v2. The lowest few of each spin were then relaxed in PBE0-D3(BJ), which also gave the harmonic vibrations. That used x2c-TZVPPall on C and H, and the energies' basis on other atoms.", "energies": "Single points on those structures, each with a search for lower electronic states, in x2c-TZVPPall (quadruple zeta from K on) with added diffuse functions, and with no counterpoise correction. Open shells are unrestricted, and so is a singlet where that lowers it. Each species has the spin that is lowest in ωB97M-V, which is the main method. ωB97M(2) is a double hybrid.", "CCSD(T)": "On restricted Hartree–Fock orbitals, in x2c-TZVPPall, plus MP2's change on going to x2c-QZVPPall with added diffuse functions. Hf to Hg instead have cc-pwCVTZ-PP and cc-pwCVQZ-PP, with core potentials. The valence is correlated, with any shells just under it, and the rest is frozen. It isn't extrapolated to a complete basis.", "thermal_terms": "An ideal gas at 1 bar, of rigid rotors with PBE0-D3(BJ)'s unscaled harmonic vibrations. The entropy of modes under about 100 cm⁻¹ is damped by Grimme's formula. Only one conformer counts, so entropies and free energies of floppy molecules are rough. All the methods share these terms, and the spin–orbit shift.", "charges_and_bond_orders": "Intrinsic charges and spin populations come from the DFT code's own form of intrinsic atomic orbitals, and bond orders are Wiberg–Mayer indices in similar orbitals.", "spin_orbit_coupling": "Its shift is that of self-consistent two-component PBE0, in a triple-zeta basis with spin–orbit core potentials on heavy atoms. A light degenerate radical has its first-order lowering instead, and a free F, Cl or Br atom has its hydride's shift plus that lowering (an atom's from the DFT code's built-in PBE atom)."}, "check_against_measurements": "This reaction counts as unchecked, as the check had too few cases like it. On 36 measured main-group bond enthalpies (nearly all to H, halogens or alkyls, and none of them to Ga or In), ωB97M-V is off by a mean of 10 kJ/mol (3.1%), and passes the marks that were set beforehand.", "check_of_the_search": "Of 139 random reactions that were searched again, with 2.5 times the effort and other random starts, 0 of 263 species and 2 of 32 saddles came out over 4 kJ/mol lower. The largest fall in a barrier was 41 kJ/mol (13%). The reaction enthalpies moved by a mean of 0.1 kJ/mol (0.04%). That leaves out 1 whose repeat hadn't ended.", "products_less_reactants": {"enthalpy_at_298_K_kJ_per_mol": {"ωB97M-V": 400.3, "PBE0-D3(BJ)": 382.6, "r²SCAN-D4": 373.9, "ωB97M(2)": 399.1, "CCSD(T)": 396.4}, "agreement": "The 5 values agree on its sign. They span 26 kJ/mol, or 7% of ωB97M-V's.", "its_parts_kJ_per_mol": {"ωB97M-V electronic energy": 430.4, "spin–orbit shift": 0.3, "PBE0-D3(BJ) zero-point energy": -36.3, "heating to 298 K": 6.0}, "PBE0-D3(BJ)_entropy_at_298_K_J_per_mol_K": 115, "ωB97M-V_Gibbs_energy_at_1_bar_kJ_per_mol": {"298 K": 366, "500 K": 342, "700 K": 317}, "D3(BJ)_dispersion's_part_of_PBE0's_value_kJ_per_mol": 1.2}, "the_broken_bond_in_PBE0-D3(BJ)": {"ligand": "H", "distances_Å": {"N–H": 1.016}, "bond_order": 0.89, "relaxed_force_constant_N_per_m": 686, "ligand's_intrinsic_charge_e": 0.32, "ligand's_Bader_charge_e": 0.38, "electronic_energy_to_part_the_unrelaxed_fragments_kJ_per_mol": 416, "their_relaxation_afterwards_kJ_per_mol": {"the rest": -4, "the ligand": 0}}, "ceilings_on_the_rate": {"method": "A rough ceiling, as no path was searched: the equilibrium constant, times the rate at which the two products would rejoin if every collision of hard spheres 5 Å across did so, and at most kT/h. A barrier to rejoining, a change of spin or the need to line up makes the real rate lower, perhaps by powers of ten. It's the forward rate alone, in the high-pressure limit, so a small molecule at a reactor's pressure can be far slower, and a surface far faster. The rates aren't checked against measurements, and an error of 10 kJ/mol changes one 8-fold at 300 °C. The methods share their entropies, whose error can be tenfold too, and isn't in the spread.", "200 °C": {"log10_of_the_rate_per_s": {"ωB97M-V": -27.5, "PBE0-D3(BJ)": -25.5, "r²SCAN-D4": -24.6, "ωB97M(2)": -27.4, "CCSD(T)": -27.1}, "spread_across_methods_in_powers_of_ten": 2.9, "in_ωB97M-V": {"set_by": "the products' parting", "ΔH_kJ_per_mol": 403, "log10_of_the_prefactor_of_exp(−ΔH/RT)_per_s": 17.0}}, "300 °C": {"log10_of_the_rate_per_s": {"ωB97M-V": -19.8, "PBE0-D3(BJ)": -18.2, "r²SCAN-D4": -17.4, "ωB97M(2)": -19.7, "CCSD(T)": -19.4}, "spread_across_methods_in_powers_of_ten": 2.4, "in_ωB97M-V": {"set_by": "the products' parting", "ΔH_kJ_per_mol": 404, "log10_of_the_prefactor_of_exp(−ΔH/RT)_per_s": 17.1}}, "400 °C": {"log10_of_the_rate_per_s": {"ωB97M-V": -14.3, "PBE0-D3(BJ)": -12.9, "r²SCAN-D4": -12.3, "ωB97M(2)": -14.2, "CCSD(T)": -14.0}, "spread_across_methods_in_powers_of_ten": 2.1, "in_ωB97M-V": {"set_by": "the products' parting", "ΔH_kJ_per_mol": 406, "log10_of_the_prefactor_of_exp(−ΔH/RT)_per_s": 17.2}}}, "species": [{"species": "NH2I", "name": "iodoamine", "formula": "H2IN", "spin": "singlet", "starts_relaxed": {"by the learned potential": 16, "by DFT, until clearly higher": 3}, "in_PBE0-D3(BJ)": {"bonds_to_the_centre": [{"ligand": "H", "count": 2, "distances_Å": {"N–H": 1.016}, "bond_order": 0.89, "relaxed_force_constant_N_per_m": 686, "ligand's_intrinsic_charge_e": 0.32}, {"ligand": "I", "count": 1, "distances_Å": {"N–I": 2.058}, "bond_order": 0.98, "relaxed_force_constant_N_per_m": 242, "ligand's_intrinsic_charge_e": 0.17}], "angles_degrees": {"H–N–H": [106], "H–N–I": [105]}, "centre's_charge_e": {"intrinsic": -0.82, "Bader": -1.01}, "dipole_moment_D": 1.54, "highest_filled_level_eV": -6.97, "orbital_gap_eV": 5.06, "zero_point_energy_kJ_per_mol": 67.1, "entropy_at_298_K_J_per_mol_K": 259, "strongest_harmonic_infrared_bands_[cm⁻¹,km/mol]": [[560, 8], [944, 47], [1571, 20], [3499, 23], [3595, 22]], "atoms_Å": "N 0.000 0.000 0.000; H -0.068 0.651 0.776; H -0.250 -0.907 0.384; I -1.576 0.494 -1.227"}}, {"species": "NHI", "name": "hydridoiodonitrogen", "formula": "HIN", "spin": "doublet", "⟨S²⟩_in_ωB97M-V": 0.759, "starts_relaxed": {"by the learned potential": 8, "by DFT, until clearly higher": 3}, "in_PBE0-D3(BJ)": {"bonds_to_the_centre": [{"ligand": "H", "count": 1, "distances_Å": {"N–H": 1.027}, "bond_order": 0.89, "relaxed_force_constant_N_per_m": 647, "ligand's_intrinsic_charge_e": 0.32}, {"ligand": "I", "count": 1, "distances_Å": {"N–I": 1.994}, "bond_order": 1.29, "relaxed_force_constant_N_per_m": 276, "ligand's_intrinsic_charge_e": 0.31}], "angles_degrees": {"H–N–I": [103]}, "centre's_charge_e": {"intrinsic": -0.63, "Bader": -0.72}, "centre's_intrinsic_spin_population": 0.88, "dipole_moment_D": 1.4, "highest_filled_level_eV": -7.44, "orbital_gap_eV": 4.13, "zero_point_energy_kJ_per_mol": 30.8, "entropy_at_298_K_J_per_mol_K": 260, "strongest_harmonic_infrared_bands_[cm⁻¹,km/mol]": [[604, 5], [1118, 23], [3422, 14]], "atoms_Å": "N 0.000 0.000 0.000; H -0.296 -0.159 0.970; I 1.658 -1.099 -0.140"}}, {"species": "H", "name": "hydrogen atom", "formula": "H", "smiles": "[H]", "spin": "doublet", "⟨S²⟩_in_ωB97M-V": 0.75}], "run_times": ["search over shapes, conformers and spins, with the learned potential OrbMol-v2, 2 runs (3 to 4 atoms): 13 to 15 s each on 4 vCPUs (AMD EPYC).", "PBE0-D3(BJ) relaxations and vibrations, in the DFT code, 3 runs (1 to 4 atoms): 4 to 95 s each on 4 vCPUs (AMD EPYC, Intel Xeon).", "single points in four functionals, with PBE0's charges and bond orders, in the DFT code, 3 runs (1 to 4 atoms): 7 to 41 s each on 4 vCPUs (AMD EPYC, Intel Xeon).", "PBE0 single points without and with spin–orbit coupling, in the DFT code, 3 runs (1 to 4 atoms): 3 to 16 s each on 4 vCPUs (AMD EPYC).", "CCSD(T) in a triple-zeta basis, and MP2 in a quadruple-zeta one, in the DFT code, 3 runs (1 to 4 atoms): 2 to 26 s each on 4 vCPUs (AMD EPYC).", "PBE0-D3(BJ) single points of the two unrelaxed fragments, in the DFT code (3 atoms): 7 s on 4 vCPUs (AMD EPYC)."]}